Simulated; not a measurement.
{"material": "TiSi₂ on BP(110)", "family": "semiconductors under one contact", "design": {"semiconductor": "BP", "face": "(110)", "contact": "TiSi2"}, "name": "TiSi₂ on BP(110)", "semiconductor": "BP", "semiconductor_face": "(110)", "contact": "TiSi2", "contact_structure": "C54", "contact_space_group": "Fddd", "spin": "none, so any magnetic order is left out", "terminating_element": null, "segregated_element": null, "method": "Periodic cells of alternating semiconductor and contact, each with two interfaces and its own orientation of the contact, which takes the strain. The learned potential PET-MAD chose each cell's endings and arrangement. Our DFT code then relaxed all but the semiconductor's middle in r²SCAN (PAW, 480 eV). A barrier joins r²SCAN's Fermi level to the bulk's HSE06 band edges through the electrostatic potential in that middle, with spin–orbit coupling in the valence edge. It and the interface energy are means of the cell's two interfaces. The interface energy is against the bulk semiconductor and the strained contact, whose strain energy is the learned potential's, at the chemical potentials given, which are in the middle of any range that is left free, and against the pure element for any added atoms. That with no reservoir has each cell at the potentials that favour it least, of those that the two crystals allow. A relaxation has settled once its forces are under 0.12 eV/Å and the next step promises under 0.03 eV, or once they are under 0.35 eV/Å and two steps have gained under 0.03 eV.", "check_against_measurements": {"summary": "The calculated electron barriers were compared with 84 published values, for cleanly laid metals and a few silicides on 16 semiconductors, and their difference between two semiconductors under one contact was 0.42 eV off (root mean square), or 0.38 eV without two partly finished cases. Diamond, SiC, GaN and ZnO were then set aside, as their barriers had been 0.6 to 1.2 eV off in separate checks of changing the contact, and on the other eleven it was 0.30 eV off, against 0.58 eV for predicting none, with barriers that were 0.16 eV too low on average, and nearly 0.4 eV on ZnS, ZnTe and CdTe. The difference between two contacts on one III–V crystal was worse than predicting none, and so was that between two nitrides or other such compounds on Si or Ge. On Ge, counting a later comparison, six of the seven contacts that were calculated under 0.35 eV measure 0.49 to 0.60. The ordered alloys, InAs, GaSb, AlSb, AlP, BP, BAs, BeTe, CdSe, the polar faces of CdS, compound contacts on any of these but Si and Ge, hole barriers, interface energies and the effect of changing the face are unchecked.", "properties": {"electron barrier": {"bar": "missed, with an error in a change of 0.42 eV, against a bar of 0.40 and 1.50 for predicting no change, once two partly finished cases are counted", "least_change_taken_as_resolved": "0.45 eV"}}, "failed": {"a barrier's change between two contacts on one III–V crystal": "an error in a change of 0.22 eV, against a bar of 0.40 and 0.17 for predicting no change", "a barrier's change between two nitrides or other such compounds on Si or Ge": "an error in a change of 0.36 eV, against a bar of 0.40 and 0.26 for predicting no change"}}, "notes": ["every interface is clean and at 0 K; the search lets the outer 3 to 4 Å of each crystal mix, which for a reactive metal can take up most or all of the contact, as that may be only 11 Å thick", "the search is short and can miss the lowest arrangement, and the barriers have no image lowering or band bending", "the k-mesh is shifted to leave out the zone's centre, so states at a band's very edge aren't sampled; a negative barrier means that the Fermi level lies in the band, and its size is rough", "VASP supplied the band edges' small steps from the k-mesh to the true extrema, and the spin–orbit shift"], "caution": "Some of these results are doubtful; see the notes after them.", "electron_barrier_eV": 1.16, "hole_barrier_eV": 0.78, "hse06_band_gap_eV": 1.95, "interface_energy_J_per_m2": 1.55, "interface_energy_with_no_reservoir_J_per_m2": 2.27, "values_are": "means over the cells", "cells_without_a_result": 0, "barrier_standard_error_eV": 0.2, "barrier_standard_error_is": "from the difference between a cell's two interfaces", "chemical_potentials_against_the_elements_eV": {"B": -0.48, "P": -0.48, "Ti": -0.79, "Si": -0.4}, "cells": [{"contact_face": "(111)", "contact_strains_percent": [3.3, -6.4], "area_angstrom2": 43.6, "formula": "B36P39Si24Ti16", "electron_barrier_eV": 1.25, "hole_barrier_eV": 0.7, "interface_energy_J_per_m2": 1.47, "rough_electron_barriers_at_the_semiconductors_upper_and_lower_faces_from_the_field_in_its_middle_eV": [1.51, 0.98], "k_mesh": [6, 4, 1], "largest_force_eV_per_angstrom": 0.164, "relaxation_settled": true, "thickest_mixed_layer_angstrom": 0.0, "contact_atoms": 40, "contact_atoms_over_3.6_angstrom_from_the_semiconductors": 23, "structure_from_the_learned_potential": {"lattice_angstrom": [[-3.205, 4.532, 0.0], [-6.409, -4.532, 0.0], [-2.452, 1.693, 33.298]], "species": ["Si", "Si", "Si", "Si", "Si", "Si", "Ti", "Ti", "Ti", "Ti", "B", "P", "P", "P", "B", "P", "B", "P", "P", "B", "B", "B", "P", "B", "P", "B", "P", "B", "P", "B", "P", "B", "P", "B", "P", "B", "P", "B", "P", "B", "P", "B", "P", "B", "P", "B", "P", "B", "P", "B", "P", "B", "P", "B", "P", "B", "P", "B", "P", "B", "P", "B", "P", "B", "P", "B", "P", "B", "P", "P", "P", "B", "B", "B", "P", "B", "B", "P", "P", "P", "B", "P", "B", "P", "P", "Ti", "Ti", "Ti", "Ti", "Si", "Si", "Si", "Si", "Si", "Si", "Si", "Si", "Ti", "Ti", "Ti", "Ti", "Si", "Si", "Si", "Si", "Si", "Si", "Si", "Si", "Ti", "Ti", "Ti", "Ti", "Si", "Si"], "cartesian_positions_angstrom": [[-4.433, 2.299, -12.313], [-6.034, -2.159, -12.276], [-3.181, 4.513, -12.018], [-4.707, -0.097, -11.899], [-2.196, 1.736, -11.15], [-3.825, -2.701, -10.868], [-7.347, -0.656, -10.734], [-2.208, -0.658, -10.745], [-6.291, -3.242, -9.848], [-4.556, 1.273, -9.763], [-1.918, 2.11, -9.086], [-3.255, 3.496, -9.067], [-5.974, -0.864, -8.833], [-3.346, -0.958, -8.747], [-4.658, -2.292, -8.725], [-1.624, 1.164, -7.317], [-0.024, -0.005, -7.302], [-7.978, 1.07, -7.212], [-4.805, 1.169, -7.178], [-6.355, -0.016, -7.122], [-3.208, 0.034, -7.113], [-4.802, -2.28, -5.608], [-3.212, 3.42, -5.645], [-4.801, 2.296, -5.593], [-6.402, -1.158, -5.588], [-1.603, 2.279, -5.651], [-3.198, -1.135, -5.576], [-3.205, 0.0, -4.006], [-4.807, -3.399, -4.006], [0.0, 0.0, -4.006], [-4.807, 1.133, -4.006], [-6.409, 0.0, -4.006], [-1.602, 1.133, -4.006], [-1.602, 2.266, -2.403], [-3.205, -1.133, -2.403], [-4.807, -2.266, -2.403], [-3.205, 3.399, -2.403], [-4.807, 2.266, -2.403], [-6.409, -1.133, -2.403], [-6.409, 0.0, -0.801], [-1.602, 1.133, -0.801], [-3.205, 0.0, -0.801], [-4.807, -3.399, -0.801], [0.0, 0.0, -0.801], [-4.807, 1.133, -0.801], [-4.807, 2.266, 0.801], [-6.409, -1.133, 0.801], [-1.602, 2.266, 0.801], [-3.205, -1.133, 0.801], [-4.807, -2.266, 0.801], [-3.205, 3.399, 0.801], [0.0, 0.0, 2.403], [-4.807, 1.133, 2.403], [-6.409, 0.0, 2.403], [-1.602, 1.133, 2.403], [-3.205, 0.0, 2.403], [-4.807, -3.399, 2.403], [-4.807, -2.266, 4.006], [-3.205, 3.399, 4.006], [-4.807, 2.266, 4.006], [-6.409, -1.133, 4.006], [-1.602, 2.266, 4.006], [-3.205, -1.133, 4.006], [-3.212, 0.002, 5.604], [-4.807, -3.405, 5.609], [-0.002, -0.004, 5.632], [-4.811, 1.14, 5.621], [-6.408, -0.004, 5.596], [-1.608, 1.132, 5.618], [-6.4, -1.143, 7.184], [-3.212, -1.14, 7.191], [-4.805, -2.273, 7.211], [-8.021, -2.259, 7.226], [-4.816, 2.276, 7.237], [-3.22, 3.391, 7.259], [-6.381, 0.017, 8.733], [-3.271, -0.0, 8.764], [-7.999, 1.11, 8.8], [-1.633, 1.106, 8.827], [-4.807, 1.19, 8.872], [-6.41, -4.522, 8.863], [-6.356, -1.14, 10.27], [-7.846, -2.353, 10.418], [-3.6, -0.932, 10.42], [-3.178, 3.901, 10.785], [-5.046, -2.911, 11.26], [-3.52, 1.476, 11.268], [-7.452, -1.11, 12.309], [-2.371, -1.178, 12.33], [-1.113, 0.968, 12.374], [-5.946, 0.926, 12.644], [-4.975, -1.65, 13.451], [-3.292, 2.784, 13.529], [-3.636, 0.391, 13.805], [-8.495, 0.487, 13.861], [-7.488, -2.235, 14.716], [-5.886, 2.275, 14.735], [-1.281, -0.175, 15.108], [-6.095, -0.165, 15.124], [-5.116, -2.777, 15.98], [-3.483, 1.728, 15.972], [-8.499, -0.714, 16.374], [-3.702, -0.721, 16.364], [-1.121, 1.156, 17.25], [-5.934, 1.153, 17.254], [-6.224, -1.252, 17.617], [-4.618, 3.274, 17.591], [-8.464, 0.637, 18.482], [-3.62, 0.61, 18.451], [-2.242, 2.71, 18.861], [-3.839, -1.843, 18.867], [-6.064, 0.059, 19.767], [-1.248, 0.067, 19.742], [-6.258, -2.386, 20.15], [-4.662, 2.12, 20.056]]}, "structure_relaxed_in_r2scan": {"lattice_angstrom": [[-3.205, 4.532, 0.0], [-6.409, -4.532, 0.0], [-2.424, 1.645, 33.34]], "species": ["Si", "Si", "Si", "Si", "Si", "Si", "Ti", "Ti", "Ti", "Ti", "B", "P", "P", "P", "B", "P", "B", "P", "P", "B", "B", "B", "P", "B", "P", "B", "P", "B", "P", "B", "P", "B", "P", "B", "P", "B", "P", "B", "P", "B", "P", "B", "P", "B", "P", "B", "P", "B", "P", "B", "P", "B", "P", "B", "P", "B", "P", "B", "P", "B", "P", "B", "P", "B", "P", "B", "P", "B", "P", "P", "P", "B", "B", "B", "P", "B", "B", "P", "P", "P", "B", "P", "B", "P", "P", "Ti", "Ti", "Ti", "Ti", "Si", "Si", "Si", "Si", "Si", "Si", "Si", "Si", "Ti", "Ti", "Ti", "Ti", "Si", "Si", "Si", "Si", "Si", "Si", "Si", "Si", "Ti", "Ti", "Ti", "Ti", "Si", "Si"], "cartesian_positions_angstrom": [[-4.422, 2.387, -12.298], [-6.04, -2.109, -12.298], [-3.142, 4.563, -12.009], [-4.69, -0.064, -11.898], [-2.183, 1.785, -11.236], [-3.774, -2.679, -10.925], [-7.311, -0.642, -10.722], [-2.224, -0.586, -10.694], [-6.323, -3.211, -9.811], [-4.53, 1.289, -9.76], [-2.015, 2.044, -9.172], [-3.27, 3.512, -9.048], [-5.905, -0.812, -8.836], [-3.424, -0.929, -8.738], [-4.641, -2.33, -8.744], [-1.632, 1.161, -7.316], [-0.025, -0.016, -7.287], [-7.978, 1.054, -7.209], [-4.815, 1.183, -7.174], [-6.346, -0.025, -7.117], [-3.216, 0.032, -7.1], [-4.804, -2.286, -5.609], [-3.217, 3.418, -5.632], [-4.804, 2.296, -5.584], [-6.405, -1.162, -5.584], [-1.608, 2.28, -5.651], [-3.199, -1.135, -5.568], [-3.205, 0.0, -4.006], [-4.807, -3.399, -4.006], [0.0, 0.0, -4.006], [-4.807, 1.133, -4.006], [-6.409, 0.0, -4.006], [-1.602, 1.133, -4.006], [-1.602, 2.266, -2.403], [-3.205, -1.133, -2.403], [-4.807, -2.266, -2.403], [-3.205, 3.399, -2.403], [-4.807, 2.266, -2.403], [-6.409, -1.133, -2.403], [-6.409, 0.0, -0.801], [-1.602, 1.133, -0.801], [-3.205, 0.0, -0.801], [-4.807, -3.399, -0.801], [0.0, 0.0, -0.801], [-4.807, 1.133, -0.801], [-4.807, 2.266, 0.801], [-6.409, -1.133, 0.801], [-1.602, 2.266, 0.801], [-3.205, -1.133, 0.801], [-4.807, -2.266, 0.801], [-3.205, 3.399, 0.801], [0.0, 0.0, 2.403], [-4.807, 1.133, 2.403], [-6.409, 0.0, 2.403], [-1.602, 1.133, 2.403], [-3.205, 0.0, 2.403], [-4.807, -3.399, 2.403], [-4.807, -2.266, 4.006], [-3.205, 3.399, 4.006], [-4.807, 2.266, 4.006], [-6.409, -1.133, 4.006], [-1.602, 2.266, 4.006], [-3.205, -1.133, 4.006], [-3.209, 0.002, 5.594], [-4.807, -3.404, 5.606], [-0.003, -0.0, 5.629], [-4.809, 1.136, 5.614], [-6.41, -0.001, 5.588], [-1.611, 1.134, 5.614], [-6.401, -1.137, 7.169], [-3.207, -1.137, 7.172], [-4.803, -2.265, 7.198], [-8.024, -2.252, 7.216], [-4.817, 2.274, 7.22], [-3.227, 3.394, 7.25], [-6.385, 0.025, 8.719], [-3.264, -0.002, 8.736], [-8.007, 1.123, 8.794], [-1.631, 1.122, 8.816], [-4.806, 1.184, 8.864], [-6.416, -4.513, 8.858], [-6.362, -1.139, 10.239], [-7.869, -2.317, 10.422], [-3.58, -0.979, 10.37], [-3.161, 3.895, 10.794], [-4.998, -2.866, 11.239], [-3.511, 1.485, 11.272], [-7.436, -1.121, 12.301], [-2.382, -1.157, 12.309], [-1.096, 0.945, 12.359], [-5.951, 0.942, 12.696], [-4.975, -1.693, 13.48], [-3.299, 2.781, 13.533], [-3.623, 0.392, 13.817], [-8.455, 0.444, 13.89], [-7.464, -2.237, 14.744], [-5.852, 2.27, 14.788], [-1.278, -0.167, 15.092], [-6.085, -0.16, 15.111], [-5.096, -2.793, 16.007], [-3.452, 1.723, 16.004], [-8.502, -0.716, 16.382], [-3.715, -0.716, 16.369], [-1.114, 1.152, 17.26], [-5.933, 1.157, 17.264], [-6.194, -1.254, 17.636], [-4.583, 3.273, 17.615], [-8.42, 0.626, 18.525], [-3.565, 0.602, 18.491], [-2.224, 2.713, 18.876], [-3.828, -1.833, 18.899], [-6.042, 0.053, 19.785], [-1.224, 0.06, 19.782], [-6.261, -2.381, 20.166], [-4.644, 2.11, 20.063]]}}, {"contact_face": "(111)", "contact_strains_percent": [3.3, -6.4], "area_angstrom2": 43.6, "formula": "B42P43Si27Ti17", "electron_barrier_eV": 1.08, "hole_barrier_eV": 0.87, "interface_energy_J_per_m2": 1.62, "rough_electron_barriers_at_the_semiconductors_upper_and_lower_faces_from_the_field_in_its_middle_eV": [1.38, 0.78], "k_mesh": [6, 4, 1], "largest_force_eV_per_angstrom": 0.046, "relaxation_settled": true, "thickest_mixed_layer_angstrom": 1.0, "contact_atoms": 44, "contact_atoms_over_3.6_angstrom_from_the_semiconductors": 27, "structure_from_the_learned_potential": {"lattice_angstrom": [[3.205, 4.532, 0.0], [-6.409, 4.532, 0.0], [-1.225, -0.217, 36.915]], "species": ["Si", "Si", "Si", "Si", "Si", "Si", "Ti", "Ti", "Ti", "Ti", "P", "Si", "Ti", "P", "P", "B", "B", "B", "P", "B", "P", "P", "B", "B", "P", "P", "B", "B", "P", "P", "B", "B", "P", "B", "P", "B", "P", "B", "P", "B", "P", "B", "P", "B", "P", "B", "P", "B", "P", "B", "P", "B", "P", "B", "P", "B", "P", "B", "P", "B", "P", "B", "P", "B", "P", "B", "P", "B", "P", "B", "P", "B", "P", "B", "P", "B", "P", "B", "P", "P", "B", "B", "P", "B", "P", "P", "B", "P", "B", "B", "P", "B", "P", "B", "P", "P", "B", "Si", "Si", "Ti", "Ti", "Ti", "Ti", "Si", "Si", "Si", "Si", "Si", "Si", "Si", "Si", "Ti", "Ti", "Ti", "Ti", "Si", "Si", "Si", "Si", "Si", "Si", "Si", "Si", "Ti", "Ti", "Ti", "Ti", "Si", "Si"], "cartesian_positions_angstrom": [[-3.986, 4.861, -15.079], [0.849, 4.862, -15.064], [-1.515, 4.342, -14.776], [-3.145, 8.858, -14.701], [1.052, 2.413, -13.86], [-0.551, 7.074, -13.853], [-2.872, 6.349, -13.392], [-1.325, 1.874, -13.358], [-4.972, 4.587, -12.604], [-0.271, 4.78, -12.588], [-2.6, 3.954, -12.294], [2.301, 3.946, -12.273], [0.413, 2.546, -11.351], [-1.62, 5.727, -10.496], [-1.631, 1.194, -10.49], [-3.112, 4.452, -10.418], [3.165, 4.523, -10.408], [-0.032, 4.598, -10.336], [-4.74, 5.469, -10.278], [-1.599, 6.822, -8.843], [-3.213, 7.922, -8.834], [-3.188, 3.372, -8.821], [-1.602, 2.292, -8.809], [1.608, 2.263, -8.798], [-0.003, 3.42, -8.796], [-1.601, 5.673, -7.236], [-3.199, 4.535, -7.227], [-0.002, -0.011, -7.219], [-1.585, 1.137, -7.22], [-4.811, 5.657, -7.199], [0.014, 4.556, -7.189], [-1.6, 6.797, -5.617], [-3.202, 3.4, -5.618], [1.602, 2.267, -5.603], [-3.203, 7.927, -5.611], [-1.599, 2.27, -5.611], [0.002, 3.401, -5.605], [-3.205, 4.532, -4.006], [-1.602, 5.665, -4.006], [0.0, 0.0, -4.006], [-4.807, 5.665, -4.006], [0.0, 4.532, -4.006], [-1.602, 1.133, -4.006], [-1.602, 6.798, -2.403], [-3.205, 3.399, -2.403], [1.602, 2.266, -2.403], [-3.205, 7.931, -2.403], [-1.602, 2.266, -2.403], [0.0, 3.399, -2.403], [-3.205, 4.532, -0.801], [-1.602, 5.665, -0.801], [0.0, 0.0, -0.801], [-4.807, 5.665, -0.801], [0.0, 4.532, -0.801], [-1.602, 1.133, -0.801], [-1.602, 6.798, 0.801], [-3.205, 3.399, 0.801], [1.602, 2.266, 0.801], [-3.205, 7.931, 0.801], [-1.602, 2.266, 0.801], [0.0, 3.399, 0.801], [-3.205, 4.532, 2.403], [-1.602, 5.665, 2.403], [0.0, 0.0, 2.403], [-4.807, 5.665, 2.403], [0.0, 4.532, 2.403], [-1.602, 1.133, 2.403], [-1.602, 6.798, 4.006], [-3.205, 3.399, 4.006], [1.602, 2.266, 4.006], [-3.205, 7.931, 4.006], [-1.602, 2.266, 4.006], [0.0, 3.399, 4.006], [-3.206, 4.53, 5.602], [-1.606, 5.666, 5.615], [-0.009, -0.008, 5.615], [-4.817, 5.657, 5.6], [-0.002, 4.536, 5.616], [-1.6, 1.136, 5.63], [-3.199, 3.393, 7.2], [1.581, 2.249, 7.195], [-1.605, 6.802, 7.22], [0.001, 3.418, 7.234], [-1.594, 2.274, 7.243], [-3.227, 7.915, 7.224], [-4.821, 5.605, 8.763], [-3.209, 4.524, 8.772], [-1.62, 5.672, 8.834], [0.009, 4.578, 8.842], [-0.026, -0.026, 8.837], [-1.589, 1.171, 8.904], [-4.833, 6.684, 10.327], [-3.212, 3.477, 10.427], [-1.607, 6.824, 10.436], [0.045, 3.401, 10.439], [-3.288, 7.876, 10.497], [-1.616, 2.329, 10.524], [0.736, 1.249, 11.993], [-0.861, 5.766, 12.068], [1.556, 5.006, 12.185], [-3.287, 5.242, 12.225], [-0.664, 3.325, 12.984], [-2.266, 7.911, 13.048], [-3.046, 2.837, 13.505], [1.776, 2.729, 13.546], [-2.002, 5.456, 14.368], [-0.419, 0.894, 14.365], [-4.375, 4.931, 14.69], [0.43, 4.902, 14.682], [-1.719, 3.108, 15.58], [-3.316, 7.651, 15.596], [-0.896, 7.022, 15.973], [0.698, 2.484, 15.961], [1.745, 5.209, 16.838], [-3.055, 5.206, 16.848], [-0.633, 4.579, 17.224], [-5.441, 4.588, 17.229], [-2.815, 2.778, 18.115], [-4.42, 7.307, 18.108], [-0.377, 2.249, 18.458], [-1.982, 6.787, 18.459], [0.656, 4.973, 19.324], [-4.152, 4.973, 19.326], [-1.719, 4.348, 19.713], [3.078, 4.347, 19.708], [0.906, 2.544, 20.618], [-0.693, 7.071, 20.605], [-1.479, 1.896, 20.986], [-3.084, 6.439, 20.965]]}, "structure_relaxed_in_r2scan": {"lattice_angstrom": [[3.205, 4.532, 0.0], [-6.409, 4.532, 0.0], [-1.251, -0.185, 36.93]], "species": ["Si", "Si", "Si", "Si", "Si", "Si", "Ti", "Ti", "Ti", "Ti", "P", "Si", "Ti", "P", "P", "B", "B", "B", "P", "B", "P", "P", "B", "B", "P", "P", "B", "B", "P", "P", "B", "B", "P", "B", "P", "B", "P", "B", "P", "B", "P", "B", "P", "B", "P", "B", "P", "B", "P", "B", "P", "B", "P", "B", "P", "B", "P", "B", "P", "B", "P", "B", "P", "B", "P", "B", "P", "B", "P", "B", "P", "B", "P", "B", "P", "B", "P", "B", "P", "P", "B", "B", "P", "B", "P", "P", "B", "P", "B", "B", "P", "B", "P", "B", "P", "P", "B", "Si", "Si", "Ti", "Ti", "Ti", "Ti", "Si", "Si", "Si", "Si", "Si", "Si", "Si", "Si", "Ti", "Ti", "Ti", "Ti", "Si", "Si", "Si", "Si", "Si", "Si", "Si", "Si", "Ti", "Ti", "Ti", "Ti", "Si", "Si"], "cartesian_positions_angstrom": [[-3.991, 4.838, -15.08], [0.848, 4.833, -15.071], [-1.513, 4.297, -14.786], [-3.146, 8.798, -14.7], [1.053, 2.314, -13.818], [-0.578, 7.04, -13.834], [-2.893, 6.315, -13.382], [-1.36, 1.863, -13.366], [-5.009, 4.517, -12.524], [-0.332, 4.762, -12.588], [-2.626, 3.941, -12.3], [2.25, 3.934, -12.3], [0.337, 2.501, -11.323], [-1.634, 5.703, -10.463], [-1.659, 1.179, -10.47], [-3.137, 4.444, -10.41], [3.156, 4.54, -10.438], [-0.031, 4.589, -10.327], [-4.725, 5.506, -10.263], [-1.604, 6.814, -8.827], [-3.208, 7.94, -8.837], [-3.194, 3.365, -8.811], [-1.596, 2.287, -8.809], [1.614, 2.272, -8.782], [-0.008, 3.423, -8.784], [-1.605, 5.672, -7.227], [-3.205, 4.532, -7.224], [0.001, -0.003, -7.218], [-1.586, 1.139, -7.216], [-4.809, 5.666, -7.193], [0.012, 4.552, -7.189], [-1.601, 6.795, -5.613], [-3.204, 3.402, -5.614], [1.603, 2.268, -5.601], [-3.201, 7.931, -5.611], [-1.599, 2.271, -5.612], [0.004, 3.404, -5.601], [-3.205, 4.532, -4.006], [-1.602, 5.665, -4.006], [0.0, 0.0, -4.006], [-4.807, 5.665, -4.006], [0.0, 4.532, -4.006], [-1.602, 1.133, -4.006], [-1.602, 6.798, -2.403], [-3.205, 3.399, -2.403], [1.602, 2.266, -2.403], [-3.205, 7.931, -2.403], [-1.602, 2.266, -2.403], [0.0, 3.399, -2.403], [-3.205, 4.532, -0.801], [-1.602, 5.665, -0.801], [0.0, 0.0, -0.801], [-4.807, 5.665, -0.801], [0.0, 4.532, -0.801], [-1.602, 1.133, -0.801], [-1.602, 6.798, 0.801], [-3.205, 3.399, 0.801], [1.602, 2.266, 0.801], [-3.205, 7.931, 0.801], [-1.602, 2.266, 0.801], [0.0, 3.399, 0.801], [-3.205, 4.532, 2.403], [-1.602, 5.665, 2.403], [0.0, 0.0, 2.403], [-4.807, 5.665, 2.403], [0.0, 4.532, 2.403], [-1.602, 1.133, 2.403], [-1.602, 6.798, 4.006], [-3.205, 3.399, 4.006], [1.602, 2.266, 4.006], [-3.205, 7.931, 4.006], [-1.602, 2.266, 4.006], [0.0, 3.399, 4.006], [-3.2, 4.529, 5.595], [-1.6, 5.666, 5.61], [-0.002, -0.01, 5.613], [-4.81, 5.659, 5.597], [0.006, 4.538, 5.614], [-1.59, 1.136, 5.624], [-3.187, 3.392, 7.185], [1.588, 2.248, 7.192], [-1.595, 6.8, 7.214], [0.014, 3.421, 7.23], [-1.581, 2.278, 7.236], [-3.218, 7.91, 7.22], [-4.807, 5.595, 8.746], [-3.19, 4.526, 8.746], [-1.603, 5.682, 8.826], [0.032, 4.584, 8.844], [-0.017, -0.034, 8.829], [-1.571, 1.176, 8.886], [-4.812, 6.657, 10.318], [-3.19, 3.488, 10.397], [-1.598, 6.825, 10.446], [0.087, 3.383, 10.418], [-3.3, 7.877, 10.49], [-1.587, 2.35, 10.508], [0.733, 1.282, 12.002], [-0.864, 5.797, 12.072], [1.56, 5.003, 12.139], [-3.293, 5.28, 12.171], [-0.667, 3.34, 12.935], [-2.288, 7.937, 13.031], [-3.056, 2.889, 13.495], [1.766, 2.748, 13.565], [-2.035, 5.51, 14.337], [-0.475, 0.942, 14.341], [-4.416, 4.928, 14.683], [0.379, 4.877, 14.684], [-1.749, 3.109, 15.608], [-3.34, 7.636, 15.623], [-0.913, 7.028, 15.955], [0.678, 2.482, 15.953], [1.705, 5.214, 16.845], [-3.093, 5.207, 16.853], [-0.665, 4.608, 17.22], [-5.476, 4.613, 17.231], [-2.834, 2.787, 18.108], [-4.436, 7.325, 18.099], [-0.393, 2.234, 18.463], [-2.001, 6.765, 18.466], [0.637, 4.94, 19.345], [-4.179, 4.941, 19.348], [-1.741, 4.35, 19.718], [3.053, 4.349, 19.726], [0.875, 2.532, 20.645], [-0.726, 7.06, 20.635], [-1.495, 1.907, 20.979], [-3.109, 6.451, 20.965]]}}], "notes_on_the_results": {"notes": ["in cell 1 the two interfaces together are rich in the semiconductor's anions, as the search could choose among a face's endings and add atoms; a real contact with fewer to draw on could have another barrier", "the search could add or remove atoms at the chemical potentials given, as if from a reservoir, and the interface energy includes what that gained; had the two crystals been their only source, with pure elements left over, the same cells would give 2.27 J/m², or less if those elements reacted in turn"]}, "run_times": ["structure search with the learned potential PET-MAD, 2 runs (115 to 129 atoms): 773 to 789 s each on 16 vCPUs (AMD EPYC).", "r²SCAN relaxation in our DFT code, 2 runs (115 to 129 atoms): 82 to 238 s each on 16 vCPUs (AMD EPYC, Intel Xeon).", "r²SCAN single point in our DFT code (115 atoms): 207 s on 16 vCPUs (AMD EPYC).", "r²SCAN single point in our DFT code (129 atoms): 313 s on 16 vCPUs (AMD EPYC)."]}